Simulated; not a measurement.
{"formula": "Ir3Si4", "space_group": "Pnma", "property": "lattice thermal conductivity", "of": {"temperature_K": 300}, "method": {"name": "the phonons' Boltzmann equation with three-phonon, four-phonon and isotope scattering but none by electrons, and wave-like tunnelling between branches, on forces from r²SCAN", "program": "The DFT code, phono3py 4.13 and FourPhonon 1.3, with our own scripts for the force constants", "known_error": "In our test on six metals, against the lattice's part in published calculations that have the electrons' scattering, three came within 15% and three were about 2 to 4 times too high, and four carbides and nitrides that we checked for their high values were 4 to 9 times too high."}, "notes": ["The conductivity is a mean over directions, for the perfect lattice as it is at 0 K, whether or not that survives to this temperature.", "The force constants were fitted to the forces in 50 randomly displaced supercells, without the long-range forces of Born charges, which need a gap.", "In r²SCAN the crystal has no gap, or one of under 0.1 eV. Heat that electrons carry, which is most of a good metal's, is left out, and so is their scattering of phonons. In our test, InAs, InSb and black phosphorus, whose calculated gaps are under 0.1 eV, came within 13% of their measured conductivities. Cu, TiC and θ-TaN came within 15% of the lattice's part in published calculations that have that scattering, but W was 4 times as high. Al was about 2 to 3.5 times as high as published even without it. TiN, HfN, TaC and NbC, which were checked for their high values, were 4 to 9 times as high as published lattice parts.", "The strongest bonds set the cubic forces' share, which says little of a loosely held atom.", "The carriers' medians are weighted by the heat that each mode carries, and that of the free path needn't be the product of the other two. These medians follow whichever modes still carry the heat, so more scattering can raise them.", "Branches are counted from the lowest at each wavevector.", "The phonons' mesh has 189 wavevectors, and a listed mode's share of the heat is that of all its equivalent wavevectors together. The modes nearest Γ also stand for the longer waves that the mesh misses, so their shares, and those of the lowest frequencies, depend on the mesh.", "Tunnelling between branches is in the conductivity, and is left out of the shares of the heat and of the medians.", "The grains' walls are taken to scatter every phonon. The values by axis within one grain have the bulk crystal's tunnelling.", "An element's sites are numbered in the order in which the structure lists them.", "The heat capacity and the diffusivity too are the vibrations' alone.", "The supercells' electrons are smeared by 0.2 eV, which weakens any anomaly that comes from the Fermi surface.", "Wavevectors q are in the reciprocal axes of the conventional cell.", "The values leave out spin–orbit coupling."], "structure": {"cell": {"a": 18.9, "b": 3.7, "c": 5.809}, "sites": [["Ir", "4c", 0.0314, 0.25, 0.1964], ["Ir", "4c", 0.1763, 0.25, 0.0012], ["Ir", "4c", 0.3262, 0.25, 0.107], ["Si", "4c", 0.1436, 0.25, 0.3884], ["Si", "4c", 0.27, 0.25, 0.7175], ["Si", "4c", 0.4092, 0.25, 0.4226], ["Si", "4c", 0.4503, 0.25, 0.9738]], "relaxed_in": "r²SCAN", "starting_structure": "a calculated one from the Materials Project"}, "values": {"conductivity_W_per_m_K": 8.5, "conductivity_by_axis_W_per_m_K": {"a": 7.7, "b": 9.6, "c": 8.3}, "isotopically_pure_conductivity_W_per_m_K": 8.6, "conductivity_in_100_nm_grains_W_per_m_K": 5.3, "conductivity_by_axis_within_one_100_nm_grain_W_per_m_K": {"a": 4.2, "b": 6.6, "c": 5.2}, "frequency_below_which_heat_is_carried_in_100_nm_grains_cm-1": {"50%": 79, "90%": 150}, "percent_of_heat_by_the_lowest_three_branches_in_100_nm_grains": 32, "lattice_thermal_diffusivity_mm2_per_s": 3.5, "isochoric_heat_capacity_MJ_per_m3_K": 2.47, "heat_carriers": {"median_free_path_nm": 46, "median_speed_km_per_s": 2.4, "median_lifetime_ps": 18, "percent_of_heat_capacity_that_carries_half_the_heat": 1.2}, "frequency_below_which_heat_is_carried_cm-1": {"50%": 63, "90%": 138}, "percent_of_heat_by_frequency_cm-1": {"0 to 40": 24, "40 to 60": 24, "60 to 80": 18, "80 to 100": 11, "100 to 120": 8, "120 to 140": 6, "140 to 160": 5, "over 160": 5}, "percent_of_heat_by_branch": {"1": 16, "2": 14, "3": 11, "4": 10, "5": 9, "6": 4, "7 to 84": 37}, "modes_that_carry_the_most_heat": [{"branch": 4, "at": "q = (1/3, 0, 0)", "equivalent_wavevectors": 2, "frequency_cm-1": 36, "speed_km_per_s": 5.9, "lifetime_ps": 73, "percent_of_heat": 4.1}, {"branch": 5, "at": "q = (1/3, 0, 1/7)", "equivalent_wavevectors": 4, "frequency_cm-1": 55, "speed_km_per_s": 5.0, "lifetime_ps": 36, "percent_of_heat": 3.6}, {"branch": 3, "at": "q = (0, 0, 1/7)", "equivalent_wavevectors": 2, "frequency_cm-1": 43, "speed_km_per_s": 4.9, "lifetime_ps": 51, "percent_of_heat": 3.1}, {"branch": 5, "at": "q = (1/3, 1/9, 0)", "equivalent_wavevectors": 4, "frequency_cm-1": 58, "speed_km_per_s": 4.1, "lifetime_ps": 33, "percent_of_heat": 2.8}, {"branch": 3, "at": "q = (0, 1/9, 0)", "equivalent_wavevectors": 2, "frequency_cm-1": 51, "speed_km_per_s": 4.2, "lifetime_ps": 42, "percent_of_heat": 2.4}, {"branch": 1, "at": "q = (1/3, 1/9, 0)", "equivalent_wavevectors": 4, "frequency_cm-1": 36, "speed_km_per_s": 3.1, "lifetime_ps": 51, "percent_of_heat": 2.4}, {"branch": 1, "at": "q = (1/3, 1/9, 1/7)", "equivalent_wavevectors": 8, "frequency_cm-1": 38, "speed_km_per_s": 2.5, "lifetime_ps": 39, "percent_of_heat": 1.9}, {"branch": 2, "at": "q = (1/3, 0, 1/7)", "equivalent_wavevectors": 4, "frequency_cm-1": 33, "speed_km_per_s": 3.2, "lifetime_ps": 41, "percent_of_heat": 1.7}], "heat_capacity_weighted_anharmonic_linewidth_percent_of_frequency": 1.0, "cubic_forces_at_classical_thermal_displacements_percent_of_harmonic": 14, "four_phonon_percent_of_heat_carrying_phonons_scattering": 4, "tunnelling_percent_of_conductivity": 3}, "ground_state": {"method": "r²SCAN", "program": "dft", "energy_above_hull_meV_per_atom": 0, "magnetic_order": "none"}, "notes_on_the_results": {"notes": ["The conductivity would be 4% higher without four-phonon scattering, and 2% lower in the relaxation-time approximation.", "Our own correction for the longest sound waves, which phono3py's mesh samples poorly, gives 13% of the conductivity.", "Tunnelling isn't calculated again for the mean values without four-phonon scattering, with one isotope of each element and in grains, but is held at 0.29 W/(m K).", "By the fitted force constants, the lowest optical mode at Γ is 41 cm⁻¹, moving the atoms mostly along b, with 87% of its kinetic energy on Ir (39% on Ir1 and 29% on Ir3) and 13% on Si; and the lowest mode of the waves that double the cell, at q = (1/2, 0, 0), is 23 cm⁻¹, moving the atoms mostly along b, with 84% of its kinetic energy on Ir (29% on Ir3 and 29% on Ir2) and 16% on Si. Under 40 cm⁻¹ the fit can be off by tens of cm⁻¹, and can hide a weak instability.", "A separate calculation of its harmonic spectrum, by frozen waves, found no imaginary mode at its own wavevectors."]}, "run_times": {"this_property": ["Drawing of randomly displaced supercells: 2 s on 4 vCPUs (AMD EPYC).", "r²SCAN single point, 54 runs: from 49 s (84 atoms, 28 k-points) to 2.9 min (140 atoms, 20 k-points) on 16 vCPUs (AMD EPYC), summing to 96 min.", "phono3py and FourPhonon, phonon Boltzmann transport with three-phonon scattering and randomly sampled four-phonon processes, after a fit of force constants to given forces (28 atoms, 189 three-phonon q-points): 5.1 min on 16 vCPUs (AMD EPYC).", "Together these used 27 vCPU-hours."]}}